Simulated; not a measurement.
{"formula": "Bi4In2S9", "space_group": "P-3c1", "property": "point defect", "of": {"defect": "In on Bi's site", "site": ["Bi", "4d", "1/3", "2/3", 0.3137]}, "method": {"name": "r²SCAN+rVV10 supercell at one k-point, searched from several starting structures in PBEsol, corrected for its size, and set against HSE06's band edges", "program": "VASP 6.6.1, with our DFT code for the band edges and the permittivity, and pydefect 0.10.1 for the correction"}, "notes": ["Only the nearest neighbours are listed, so longer bonds may be left out.", "The remaining notes are on the crystal's structure and ground state.", "The ground state's band edges weren't searched for again with spin–orbit coupling, so its gap with that may be too wide. The ground state's two gaps alone don't show whether spin–orbit coupling has inverted the bands.", "Without spin–orbit coupling, the gap in r²SCAN+rVV10 of a compound of Pb, Bi or Po can be far wider than the real one, as it is in PbTe and Bi₂Te₃.", "With spin–orbit coupling a gap in r²SCAN+rVV10 is usually too narrow, unless the bands are inverted, so it needn't be nearer the real one than the gap without."], "caution": "Some of these results are doubtful; see the notes after them.", "values": {"host_band_gap_eV": 1.26, "stable_charges": [0], "further_charges_may_be_stable": true, "transition_levels": [], "formation_energy_with_fermi_level_at_valence_band_top_eV": {"0": -0.05}, "formation_energy_with_fermi_level_in_mid_gap_eV": -0.05, "growth_for_these_energies": {"favours_the_defect": "most", "chemical_potentials_from_elements_at_0_K_eV": {"In": -0.85, "Bi": 0.0}, "in_equilibrium_with": ["the phases into which the crystal would decompose, in its place", "solid Bi₂S₃ from the Materials Project", "solid BiInS₃ (structure by analogy)"]}}, "structure": {"cell": {"a": 6.896, "c": 18.559}, "sites": [["Bi", "4d", "1/3", "2/3", 0.02], ["Bi", "4d", "1/3", "2/3", 0.3137], ["In", "4c", 0, 0, 0.1509], ["S", "6f", 0.2833, 0, 0.25], ["S", "12g", 0.0316, 0.348, 0.9142]], "relaxed_in": "r²SCAN+rVV10", "starting_structure": "a calculated one from the Alexandria database"}, "ground_state": {"method": "r²SCAN+rVV10", "program": "our DFT code", "energy_above_hull_meV_per_atom": 69, "magnetic_order": "none"}, "notes_on_the_results": {"notes": ["Charges from 0 to −2 were calculated, in a supercell of 90 atoms whose images lie 11.9 Å apart. There, at one mean-value k-point, away from Γ, VASP relaxed nine defect structures with PBEsol, and then, with r²SCAN+rVV10, the best at each charge that the defect held. A relaxation stops, often at its first step in the second functional, once it is predicted to gain under 4 meV more in the first or 8 meV in the second, and that gain is counted. One that runs out of steps may have up to 50 meV left. The size correction (after Kumagai and Oba) uses a static permittivity of 36 to 42 by axis. Of two sites it is on the one that is lowest at a charge of −2, by 0.19 eV in PBEsol. Its other charges were started only there, and on another site its levels may differ.", "Aligned by the mean electrostatic potential, HSE06's valence-band top lies 0.22 eV below r²SCAN+rVV10's, and its conduction-band bottom 0.08 eV above r²SCAN+rVV10's, whose gap is 0.96 eV with the supercell's settings. These values leave out spin–orbit coupling, which narrows the ground state's gap by 0.34 eV. Unless it is said below, a deep level stays put while those edges move, so its depth changes by that edge's shift.", "The defect is neutral at every Fermi level, with no level in the gap.", "At a charge of 0, it has 6 S at 2.59 to 2.75 Å, where Bi had 6 S at 2.76 to 2.84 Å.", "These energies put the crystal 69 meV per atom above its competing phases of other formulas, so it is taken as level with them, which narrows the chemical potentials' range or fixes them.", "No run was made at a positive charge, since the search stops where PBEsol shows no level of the defect's own for more holes, so such a state isn't ruled out.", "No growth is in equilibrium with so unstable a crystal. Its own atoms' chemical potentials are on average 0.07 eV higher than those that are used, and one element's may be many times that, which would shift the formation energies, but not the levels. When neutral it costs about nothing, so it mixes freely with the host."], "on_the_method": {"known_error": "This sort of defect wasn't checked systematically, but donors' levels deeper than 0.1 eV were 0.4 eV from measured ones on average, and anion vacancies' 0.6 eV; formation energies were 0.5 eV off for Schottky and Frenkel pairs, nearly all in halides, and a like calculation of neutral oxygen vacancies was 0.8 eV off."}}, "run_times": {"this_property": ["Our DFT code, r²SCAN single point (30 atoms, 36 k-points): 43 s on 4 vCPUs (Intel Xeon Platinum 8259CL).", "Our DFT code, r²SCAN single point (30 atoms, 72 k-points): 13 s on 16 vCPUs (AMD EPYC).", "Our DFT code, r²SCAN single point with band energies, 2 runs (30 atoms, 36 k-points): 11 s (bands at 4 k-points) and 26 s (bands at 48 k-points) on 16 vCPUs (AMD EPYC).", "Our DFT code, HSE06 single point (30 atoms, 36 k-points): 3.1 min on 32 vCPUs (AMD EPYC).", "Our DFT code, r²SCAN single point with band energies (30 atoms, 36 k-points, bands at 4 k-points): 18 s on 4 vCPUs (AMD EPYC 9R45).", "Our DFT code, r²SCAN DFPT Γ-point phonons, permittivity and Born charges with their ground state (30 atoms, 36 k-points, further k-points of its own for the field's response): 11 s on one H100 GPU.", "pydefect, finite-size charge corrections, 6 runs: 2 s each on 4 vCPUs, summing to 12 s.", "Its runs, timed or not, include those on the perfect crystal, and any on an element, but not those behind its hull of competing phases."]}}